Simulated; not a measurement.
{"material": "amorphous Sn₇₁Zn₂₉ oxide", "family": "amorphous oxide semiconductors", "design": {"base": "Sn", "second": "Zn", "second_percent": 29, "third": null, "third_percent": 0, "fourth": null, "fourth_percent": 0}, "nominal_atomic_percent": {"O": 63.1, "Sn": 26.2, "Zn": 10.7}, "method": "One cell of this glass, which learned potentials quenched from the melt and DFT then relaxed. One cell's values scatter about the glass's. Springs kept the hot anions from pairing. So fast a quench leaves more disorder than a real glass has, and the composition may really crystallise or unmix. VASP then calculated the cells in r²SCAN+rVV10 at one k-point, without spin. A cell counts as relaxed if no force is over 0.15 eV/Å. A learned potential proposes how the ions follow a strain or a field, and directions in which it slides are pinned. That can leave one cell's modulus a fifth too high. The moduli are Voigt's averages, an upper bound. Neighbours are counted within 1.32 times the cation's usual distance to its three nearest anions, and their means are over the cations. The mean bond length averages each kind of bond's median. The formation energy is from the elements' crystals and molecules, whose runs had their own cutoff and k-meshes, with no correction. The electrons' responses are plain r²SCAN's. ε∞ is from our DFT code, by perturbation theory on a 3×3×3 mesh, with the cells as VASP had relaxed them. The ions' part of κ is VASP's, with Born charges from a finite field at one k-point. The spectrum is VASP's, of independent electrons on a 3×3×3 mesh, with the empty bands raised by HSE06's shift. Tauc's line is fitted where α is 30,000 to 200,000 per cm, and no gap is given where it ends well below the cells' lowest transitions. The index is at 633 nm, from our DFT code's ε∞, with that spectrum's dispersion.", "check_against_measurements": {"summary": "Against measurements on dense films and bulk glasses of oxides and oxynitrides, this method's mean error, and its root-mean-square error in a change, were: density 1% low and 5% (45 cases); Young's modulus 18% low and 21% (29 cases); index 1% high and 3% (34 cases); dielectric constant κ 3% low and 37% (76 cases); Tauc gap 13% low and 23% (31 cases, and 1 with no value). Over amorphous materials of all sorts, they were 1% high and 2% for 50 bond lengths, and 1% high and 13% for 53 coordination numbers. No formation energy or thermal conductivity was compared. Those cases had ε∞ from VASP's finite field at one k-point, so the index and κ with our DFT code's ε∞ haven't been compared with measurements.", "properties": {"density": {"bar": "met", "least_change_taken_as_resolved": "12%"}, "Young's modulus": {"bar": "missed, with an error in a change of 21% (23% among films), against a bar of 11% and 64% for predicting no change", "least_change_taken_as_resolved": "26%"}, "refractive index": {"bar": "missed, with an error in a change of 4.1% among films, against a bar of 3.5% and 19% for predicting no change", "least_change_taken_as_resolved": "7%"}, "dielectric constant κ": {"bar": "missed, with an error in a change of 37% (45% among films), against a bar of 15% and 90% for predicting no change", "least_change_taken_as_resolved": "57%"}, "mean bond length": {"bar": "missed, with an error in a change of 2.7% among films, against a bar of 2% and 22% for predicting no change", "least_change_taken_as_resolved": "4%"}, "mean coordination number": {"bar": "missed, with an error in a change of 13% (15% among films), against a bar of 10% and 69% for predicting no change", "least_change_taken_as_resolved": "17%"}}}, "atoms_in_the_cell": {"O": 63, "Sn": 26, "Zn": 11}, "density_g_per_cm3": 6.431, "youngs_modulus_gpa": 134.766, "mean_coordination": 5.432, "mean_bond_length_angstrom": 2.047, "formation_energy_ev_per_atom": -1.732, "static_dielectric_constant": 13.886, "refractive_index": 2.133, "bulk_modulus_gpa": 121.816, "shear_modulus_gpa": 51.218, "electronic_dielectric_constant": 4.312, "hse06_gap_between_levels_at_gamma_ev": 2.178, "failures": [], "structure_from_the_learned_potential": {"cubic_cell_side_angstrom": 10.763, "positions_angstrom": {"O": [[9.33, 5.038, 9.344], [8.727, 8.001, 10.377], [2.037, 8.957, 0.695], [0.563, 4.771, 2.631], [2.742, 6.511, 2.388], [0.397, 2.2, 5.228], [2.428, 0.655, 1.6], [1.831, 2.088, 10.172], [5.595, 5.119, 0.596], [5.296, 3.138, 5.775], [7.867, 9.306, 1.999], [5.984, 0.536, 5.025], [5.251, 5.593, 3.294], [10.401, 2.33, 2.024], [3.643, 1.91, 3.944], [3.445, 10.716, 9.392], [6.751, 9.677, 7.403], [4.177, 7.767, 8.757], [0.832, 7.381, 9.495], [10.673, 7.245, 1.577], [2.621, 0.005, 5.81], [7.58, 3.428, 0.785], [7.94, 0.333, 10.584], [10.35, 6.781, 7.374], [0.151, 9.68, 6.089], [2.974, 3.396, 1.831], [2.586, 2.255, 7.078], [4.468, 8.759, 6.416], [4.522, 3.819, 8.722], [2.596, 4.381, 4.811], [3.327, 6.177, 10.607], [5.325, 5.903, 6.695], [0.089, 5.063, 5.311], [0.792, 10.561, 8.62], [6.056, 8.458, 4.024], [6.776, 6.469, 9.312], [7.809, 7.348, 6.763], [1.012, 7.823, 4.421], [8.479, 4.207, 3.572], [8.313, 9.864, 4.923], [9.268, 9.373, 8.253], [3.328, 6.898, 5.004], [8.214, 1.254, 2.905], [0.114, 3.705, 7.808], [4.709, 2.007, 0.036], [6.054, 9.048, 9.771], [2.096, 8.121, 7.112], [1.023, 4.982, 10.7], [10.613, 9.749, 2.844], [3.367, 9.183, 3.472], [10.519, 10.485, 0.256], [5.706, 3.056, 2.853], [9.743, 2.261, 10.077], [5.197, 8.03, 1.318], [9.163, 7.022, 4.294], [8.24, 2.075, 5.407], [8.021, 6.135, 1.682], [9.096, 1.333, 7.66], [4.871, 0.965, 7.628], [2.155, 5.286, 7.549], [8.077, 4.463, 6.793], [7.012, 3.101, 8.698], [5.622, 0.185, 2.083]], "Sn": [[2.641, 8.864, 5.311], [4.173, 1.302, 5.745], [0.47, 5.497, 8.781], [3.617, 2.047, 9.004], [5.157, 7.016, 10.385], [8.966, 3.276, 8.368], [3.582, 6.693, 7.144], [6.907, 10.256, 3.508], [0.347, 8.62, 7.885], [1.402, 3.716, 6.255], [7.652, 8.217, 8.625], [9.986, 8.858, 4.511], [1.129, 3.336, 1.089], [1.657, 6.994, 0.58], [9.564, 2.531, 4.012], [4.187, 1.648, 2.001], [9.566, 0.325, 9.294], [9.105, 5.979, 6.007], [9.612, 8.898, 1.186], [6.004, 4.192, 7.348], [1.79, 10.747, 10.528], [4.533, 7.51, 3.131], [6.828, 4.673, 2.254], [1.577, 5.909, 3.998], [8.642, 1.801, 1.009], [4.823, 9.718, 8.217]], "Zn": [[6.369, 8.257, 5.879], [1.816, 9.776, 2.506], [0.917, 0.715, 6.471], [8.323, 6.035, 10.588], [6.663, 2.385, 4.425], [7.804, 0.394, 6.414], [4.336, 3.974, 4.143], [6.431, 9.856, 0.679], [3.811, 4.99, 1.322], [5.966, 3.427, 10.336], [9.63, 5.778, 2.675]]}}, "structure_relaxed_by_dft": {"cubic_cell_side_angstrom": 10.751, "positions_angstrom": {"O": [[9.325, 5.028, 9.334], [8.722, 7.97, 10.355], [2.055, 8.948, 0.689], [0.565, 4.762, 2.62], [2.745, 6.496, 2.375], [0.405, 2.178, 5.231], [2.413, 0.663, 1.598], [1.824, 2.083, 10.145], [5.583, 5.122, 0.61], [5.296, 3.14, 5.784], [7.84, 9.306, 1.983], [5.978, 0.54, 5.023], [5.279, 5.607, 3.331], [10.381, 2.325, 2.039], [3.63, 1.915, 3.949], [3.445, 10.698, 9.374], [6.749, 9.663, 7.394], [4.185, 7.754, 8.729], [0.83, 7.377, 9.481], [10.665, 7.238, 1.573], [2.616, 0.01, 5.822], [7.584, 3.436, 0.804], [7.929, 0.335, 10.573], [10.343, 6.763, 7.348], [0.151, 9.66, 6.078], [2.96, 3.387, 1.812], [2.602, 2.261, 7.076], [4.463, 8.769, 6.395], [4.519, 3.835, 8.722], [2.598, 4.379, 4.803], [3.313, 6.165, 10.569], [5.326, 5.9, 6.682], [0.079, 5.035, 5.292], [0.795, 10.558, 8.593], [6.047, 8.459, 4.01], [6.76, 6.441, 9.285], [7.806, 7.336, 6.75], [1.008, 7.809, 4.42], [8.462, 4.226, 3.592], [8.305, 9.853, 4.916], [9.259, 9.361, 8.253], [3.327, 6.891, 4.994], [8.193, 1.255, 2.916], [0.127, 3.684, 7.804], [4.705, 2.008, 0.041], [6.049, 9.034, 9.758], [2.095, 8.112, 7.104], [1.022, 4.971, 10.683], [10.589, 9.743, 2.835], [3.349, 9.172, 3.467], [10.517, 10.445, 0.244], [5.698, 3.06, 2.852], [9.746, 2.262, 10.084], [5.167, 8.025, 1.305], [9.148, 7.013, 4.271], [8.239, 2.084, 5.417], [8.013, 6.141, 1.681], [9.106, 1.33, 7.653], [4.884, 0.976, 7.632], [2.151, 5.279, 7.533], [8.07, 4.458, 6.79], [7.013, 3.088, 8.704], [5.599, 0.187, 2.082]], "Sn": [[2.632, 8.862, 5.309], [4.17, 1.302, 5.745], [0.473, 5.485, 8.77], [3.62, 2.052, 8.996], [5.144, 7.0, 10.364], [8.966, 3.268, 8.36], [3.576, 6.681, 7.123], [6.898, 10.256, 3.504], [0.342, 8.603, 7.873], [1.403, 3.703, 6.244], [7.644, 8.2, 8.613], [9.972, 8.844, 4.501], [1.114, 3.319, 1.075], [1.657, 6.992, 0.575], [9.557, 2.547, 4.024], [4.175, 1.656, 2.011], [9.56, 0.327, 9.29], [9.09, 5.967, 5.981], [9.583, 8.877, 1.18], [6.012, 4.197, 7.355], [1.797, 10.735, 10.512], [4.527, 7.504, 3.126], [6.819, 4.684, 2.266], [1.577, 5.901, 3.989], [8.626, 1.796, 1.021], [4.824, 9.714, 8.197]], "Zn": [[6.363, 8.243, 5.863], [1.803, 9.772, 2.5], [0.911, 0.711, 6.523], [8.301, 6.008, 10.574], [6.659, 2.386, 4.424], [7.807, 0.386, 6.41], [4.352, 3.997, 4.162], [6.387, 9.845, 0.676], [3.787, 4.976, 1.3], [5.967, 3.425, 10.339], [9.624, 5.766, 2.659]]}}, "run_times": ["r²SCAN response to a field in our DFT code, 4 runs (98 to 100 atoms): 26 to 36 s each on one H100."]}